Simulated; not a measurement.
{"formula": "TiPd3", "space_group": "P6_3/mmc", "property": "electric field gradients and quadrupole couplings", "method": {"name": "r²SCAN", "program": "dft", "known_error": "In our tests on 74 crystals, 83 quadrupole couplings of various elements lay typically 10% from the measured ones, and within 25% four times in five, though small ones can be far off."}, "notes": ["The gradients are for atoms at rest. Vzz is the tensor's principal value of largest size. A coupling is the size of eQVzz/h, for the isotope's tabulated quadrupole moment Q (Stone, IAEA, INDC(NDS)-0833, 2021). A site's number counts its element's sites in the structure's order."], "caution": "Some of these results are doubtful; see the notes after them.", "structure": {"cell": {"a": 5.506, "c": 8.993}, "sites": [["Ti", "2a", 0, 0, 0], ["Ti", "2c", "1/3", "2/3", 0.25], ["Pd", "6g", 0.5, 0, 0], ["Pd", "6h", 0.8336, 0.6672, 0.25]], "relaxed_in": "r²SCAN", "starting_structure": "a calculated one from the Materials Project"}, "values": {"sites": {"Ti1": {"Vzz_1e21_V_per_m2": -1.62, "asymmetry": 0.0, "Vzz_axis": "along c", "isotope": "49Ti", "quadrupole_coupling_size_MHz": 9.67, "highest_NQR_line_MHz": 2.07}, "Ti2": {"Vzz_1e21_V_per_m2": -0.24, "asymmetry": 0.0, "Vzz_axis": "along c", "isotope": "49Ti", "quadrupole_coupling_size_MHz": 1.46, "highest_NQR_line_MHz": 0.313}, "Pd1": {"Vzz_1e21_V_per_m2": null}, "Pd2": {"Vzz_1e21_V_per_m2": null}}}, "ground_state": {"method": "r²SCAN", "program": "dft", "energy_above_hull_meV_per_atom": 0, "magnetic_order": "none"}, "notes_on_the_results": {"notes": ["In 10²¹ V/m², Vzz comes out as −9.04 (asymmetry 0.09) at Pd1 and +5.72 (asymmetry 0.17) at Pd2. That isn't given as a value, since it's what is left of large parts that cancel, on which our codes have disagreed.", "At Ti2, a coarser mesh of k-points changes the gradient by 14%."]}, "run_times": {"this_property": ["r²SCAN single point with electric field gradients (16 atoms, 1,008 k-points): 11 s on 16 vCPUs (AMD EPYC).", "r²SCAN single point with electric field gradients (16 atoms, 486 k-points): 26 s on 4 vCPUs (AMD EPYC).", "Together these used 4.7 vCPU-minutes."]}}